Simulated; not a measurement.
{"title": "Ligand exchange on a hydrogen-ended face, on Si(100)-(2×1), with one H on each dimer atom: Si(OEt)₄ binds at Si–H and loses OEt as EtOH", "sort": "ligand exchange on a hydrogen-ended face", "process": "Steps of this sort occur in a precursor's half-cycle of atomic layer deposition. These molecules and this surface are one of many combinations that were calculated for comparison, and need not be a working process.", "equation": "Si–H* + Si(OEt)₄ → Si–Si(OEt)₃* + EtOH", "notation": "A star marks what is bound to the surface. OEt is ethoxo.", "surface": "Si(100)-(2×1), with one H on each dimer atom", "molecules": ["Si(OEt)₄, tetraethoxysilane (TEOS)", "EtOH, ethanol"], "series": [{"series": "on several surfaces: Si(OEt)₄ binds at X–H and loses OEt as EtOH", "what_changes": "the surface", "here": "Si(100)-(2×1), with one H on each dimer atom"}, {"series": "on Si(100)-(2×1), with one H on each dimer atom: M(OEt)₄ binds at Si–H and loses OEt as EtOH", "what_changes": "the central atom M", "here": "Si"}, {"series": "on Si(100)-(2×1), with one H on each dimer atom: SiL₄ binds at Si–H and loses L as HL", "what_changes": "the ligand L", "here": "OEt"}, {"series": "on Si(100)-(2×1), with one H on each dimer atom: a precursor of Si binds at Si–H and loses OEt as EtOH", "what_changes": "the rest of the precursor", "here": "Si(OEt)₄"}], "method": {"slab": "The slab was cut from the bulk crystal, with 7 atomic layers and an H-capped back. The lowest 2 layers and their H are held. The cell has r²SCAN+rVV10's own lattice constants. This is the flat monohydride, whereas a wafer that was last cleaned in HF is rougher and richer in H. For this record DFT relaxed all but the 32 held atoms of the slab's 80 (Si₅₆H₂₄), in a periodic cell of 10.87 by 10.87 Å at 90° (1.18 nm²) that is 30 Å high.", "dft": "Plane-wave PAW DFT in our DFT code, with a cutoff of 540 eV (around which the plane waves fade out), a 2×2 mesh of k-points shifted from Γ by 0.5 and 0.5 of a step, Gaussian smearing of 0.01 eV and a dipole correction. Each gas is one molecule in a box, at the same cutoff. Structures were converged on r²SCAN+rVV10's own forces, to 0.03 eV/Å unless a doubt says otherwise, by our optimiser, in which a learned potential only chooses the next point. Each energy is then a single point with a search for lower electronic states, magnetic ones included. The values in HSE06-D3(BJ), rev-vdW-DF2, RPBE and ωB97M-V are such single points on r²SCAN+rVV10's structures, and not those methods' own minima or saddles. RPBE has no dispersion term, so can put a state that dispersion binds, as it does a large adsorbed molecule, far too high.", "search": "Paths were searched with the potential PET-MAD (PET-MAD-S 1.6, learned from r²SCAN without spin), with D3(BJ) added. From 2 choices of reacting atoms it relaxed 288 poses with the bonds half made, tried to climb from 38 of them to saddles, and drove the bonds from 20 other starts, and found 17 paths, repeats included. A second learned potential made 184 further searches for saddles and relaxed 200 poses of the adsorbed gas. 10 of the lowest paths were then tried in DFT. The record gives one that runs downhill from the gas if there is one, and otherwise the lowest, preferring those without side reactions. Each saddle has a negative curvature in DFT, and was followed down on both sides. A lower path, or another reaction altogether, may exist. Any barrier between the gas and the path's start wasn't searched for in DFT.", "zero_point_terms": "They are harmonic, from the vibrations of 14 atoms at and around the reacting bonds, with all the others held. Each is for r²SCAN+rVV10's own states, and needn't suit a method whose value is between others. None is given for a value whose free molecule isn't wholly among those atoms.", "warnings": "The optimiser's points go through the program's interface for dynamics, which can warn of a trajectory's energy whenever the search jumps to an unrelated structure. A real change of electronic state at a given structure shows against its single point, and is then listed as a doubt."}, "known_errors": ["This sort of step hasn't been checked against measurements. Where 17 of our saddles' energies from the gas were set against experiments, mostly for small molecules on silicon and metals, r²SCAN+rVV10 was off by 0.38 eV on average (70% of their mean size), and too low in 16. On the same structures the error was 0.30 eV (55%) in rev-vdW-DF2, 0.28 eV (51%) in RPBE.", "In 97 random steps of this kind, searched with one potential, a second search with twice the tries found a path more than 0.1 eV lower, or one with no barrier, in 16, where barriers averaged 0.9 eV. Three slower ones hadn't ended, and neither search can find a mechanism that wasn't among its routes.", "On our structures, mostly of non-metals, VASP's single points repeated 133 of r²SCAN+rVV10's barriers to 0.008 eV on average (1% of their mean size), and 159 reaction energies to 0.012 eV (1%). A finer k-mesh moved such values by under 0.01 eV on average (under 1%), and by 0.17 eV at most.", "Energies are electronic ones, extrapolated to no smearing, with no zero-point, thermal or entropy terms and no spin–orbit coupling. They hold for this slab and coverage, and the slab's size wasn't varied for this case."], "doubts": ["Some of these results are doubtful; see the notes after them."], "reacting_bonds": {"site_and_mechanism": "at a SiH bonded to three Si, with that group's own hydrogen", "bonds_to_form": ["H79–O84", "Si81–Si55"], "bonds_to_break": ["Si55–H79", "Si81–O84"]}, "outcome": "One saddle was found on the path.", "values": [{"quantity": "barrier", "definition": "The energy of the saddle less that of the adsorbed complex. The path itself starts 0.13 eV above the latter, and no barrier between those two was calculated.", "eV": {"r²SCAN+rVV10": 2.03, "HSE06-D3(BJ)": 1.91, "rev-vdW-DF2": 1.94, "RPBE": 2.35, "ωB97M-V": 2.13}, "agreement": "The slab's 4 methods with dispersion span 0.22 eV, or 11% of r²SCAN+rVV10's value.", "zero_point_term_to_add_eV": {"r²SCAN+rVV10": 0.03}}, {"quantity": "saddle's energy from the gas", "definition": "The energy of the saddle less that of the reactants apart. It's negative where the saddle lies below the gas's level.", "eV": {"r²SCAN+rVV10": 1.48, "HSE06-D3(BJ)": 1.2, "rev-vdW-DF2": 1.38, "RPBE": 2.73, "ωB97M-V": 1.45}, "agreement": "The slab's 4 methods with dispersion agree on the sign, and span 0.28 eV, or 19% of r²SCAN+rVV10's value. RPBE, without dispersion, has the same sign as r²SCAN+rVV10."}, {"quantity": "reverse barrier", "definition": "The energy of the saddle less that of the path's end.", "eV": {"r²SCAN+rVV10": 1.09, "HSE06-D3(BJ)": 1.15, "rev-vdW-DF2": 1.11, "RPBE": 1.16, "ωB97M-V": 1.22}, "agreement": "The slab's 4 methods with dispersion span 0.13 eV, or 12% of r²SCAN+rVV10's value.", "zero_point_term_to_add_eV": {"r²SCAN+rVV10": -0.03}}, {"quantity": "largest rise", "definition": "Each method's own largest rise from one state to a later one, between the reactants and the products, among the states that it calculated. In r²SCAN+rVV10 it's from the adsorbed complex to the saddle.", "eV": {"r²SCAN+rVV10": 2.03, "HSE06-D3(BJ)": 1.91, "rev-vdW-DF2": 1.94, "RPBE": 2.73, "ωB97M-V": 2.13}, "agreement": "The slab's 4 methods with dispersion span 0.22 eV, or 11% of r²SCAN+rVV10's value.", "zero_point_term_to_add_eV": {"r²SCAN+rVV10": 0.03}}, {"quantity": "adsorption energy", "definition": "The energy of the adsorbed complex less that of the reactants apart. It's negative where the gas binds, before it reacts. Only places near the reacting sites were searched.", "eV": {"r²SCAN+rVV10": -0.56, "HSE06-D3(BJ)": -0.71, "rev-vdW-DF2": -0.56, "RPBE": 0.39, "ωB97M-V": -0.69}, "agreement": "The slab's 4 methods with dispersion agree on the sign, and span 0.15 eV, or 27% of r²SCAN+rVV10's value. RPBE, without dispersion, has the opposite sign to r²SCAN+rVV10."}, {"quantity": "reaction energy", "definition": "The energy of the products apart less that of the reactants apart. It's negative where the step releases energy. The surface after was relaxed from this path's end, and may not be in its lowest form.", "eV": {"r²SCAN+rVV10": 0.74, "HSE06-D3(BJ)": 0.4, "rev-vdW-DF2": 0.58, "RPBE": 1.2, "ωB97M-V": 0.65}, "agreement": "The slab's 4 methods with dispersion agree on the sign, and span 0.34 eV, or 46% of r²SCAN+rVV10's value. RPBE, without dispersion, has the same sign as r²SCAN+rVV10."}, {"quantity": "reaction energy to the lowest product found", "definition": "The same equation's energy, to the lowest product of a separate search over sites and conformers, which a learned potential proposed and DFT relaxed. No path to that product was calculated. This case's series take this value. Its route or site, before it relaxed: at a SiH bonded to three Si, with that group's own hydrogen. In it Si55 is bonded to Si81, Si47, Si42 and Si54; Si81 is bonded to O108, O100, O84 and Si55.", "eV": {"r²SCAN+rVV10": 0.66, "HSE06-D3(BJ)": 0.33, "rev-vdW-DF2": 0.51, "RPBE": 1.18, "ωB97M-V": 0.58}, "agreement": "The slab's 4 methods with dispersion agree on the sign, and span 0.33 eV, or 50% of r²SCAN+rVV10's value. RPBE, without dispersion, has the same sign as r²SCAN+rVV10."}, {"quantity": "reaction energy before anything leaves", "definition": "The energy of the path's end less that of the reactants apart.", "eV": {"r²SCAN+rVV10": 0.38, "HSE06-D3(BJ)": 0.05, "rev-vdW-DF2": 0.27, "RPBE": 1.57, "ωB97M-V": 0.23}, "agreement": "The slab's 4 methods with dispersion agree on the sign, and span 0.33 eV, or 87% of r²SCAN+rVV10's value. RPBE, without dispersion, has the same sign as r²SCAN+rVV10."}, {"quantity": "desorption energy of what leaves", "definition": "The energy of the products apart less that of the path's end. It includes the surface's relaxation afterwards, and no barrier to it was searched for.", "eV": {"r²SCAN+rVV10": 0.35, "HSE06-D3(BJ)": 0.35, "rev-vdW-DF2": 0.32, "RPBE": -0.37, "ωB97M-V": 0.42}, "agreement": "The slab's 4 methods with dispersion agree on the sign, and span 0.10 eV, or 29% of r²SCAN+rVV10's value. RPBE, without dispersion, has the opposite sign to r²SCAN+rVV10."}], "notes": ["Si81–O84 parted between intermediate 1 and the path's end, along a rough scan that rose by 0.02 eV at most and stayed below the highest saddle.", "Where two minima follow each other on the path, the saddle between them wasn't located. They can differ in conformation or in bonding.", "No rate is given, since the barrier or the vibrations that were calculated don't support one.", "HSE06-D3(BJ)'s values are less sure, since the program warned of the saddle (dispersion reference change)."], "states": {"about": "All of these are r²SCAN+rVV10's, unless a key names another method. An atom's number is its place in the cell, and a bonded neighbour is any atom within about 1.3 times the sum of the covalent radii, which at a saddle can be a mere contact. Energies count from the surface before the step, with any arriving gas far away. An imaginary wavenumber is from DFT's curvature along a direction that the optimiser's model gave, so its size is a lower limit. Stiff vibrations are the harmonic ones above 1300 cm⁻¹, of the atoms around the reacting bonds alone. Bader's charges are left out where their basins were doubtful, and on a slab with covalent bonds between like atoms, where their signs can mislead. Löwdin's are on another scale, and are too positive by the electrons that their orbitals miss, as their mean shows. A slab's gap and edges are those of the whole thin slab at its k-points, surface states and underside included, so they aren't the material's own. Those points omit Γ, so they can overstate even the slab's gap, and serve only to compare states. Where a molecule has no bound empty level, its LUMO is a state of its box. The dipole is the whole cell's, and is positive where its positive end is on top.", "in_order": [{"state": "the surface before the step", "is": "a minimum", "lengths_Å": {"Si55–H79": 1.49}, "stiff_vibrations_per_cm": [2154, 2161], "bonded_neighbours_Å": {"Si55": "H79 1.49, Si42 2.36, Si47 2.36, Si54 2.41", "H79": "Si55 1.49"}, "loewdin_charges_e": {"Si55": 0.15, "H79": -0.04, "mean of all atoms": 0.04}, "gap_eV": {"r²SCAN+rVV10": 1.69, "HSE06-D3(BJ)": 2.12}, "band_edges_from_the_vacuum_eV": {"r²SCAN+rVV10": {"highest_filled": -5.24, "lowest_empty": -3.56}, "HSE06-D3(BJ)": {"highest_filled": -5.49, "lowest_empty": -3.37}}, "dipole_e_Å": 0.04}, {"state": "the arriving gas", "is": "a molecule of SiC₈H₂₀O₄", "lengths_Å": {"Si81–O84": 1.63}, "stiff_vibrations_per_cm": [1397, 1511, 3018, 3058], "bonded_neighbours_Å": {"Si81": "O108 1.63, O100 1.63, O84 1.63, O92 1.63", "O84": "C83 1.43, Si81 1.63"}, "loewdin_charges_e": {"Si81": 1.8, "O84": -0.61, "mean of all atoms": 0.04}, "homo_lumo_gap_eV": {"r²SCAN+rVV10": 6.56, "HSE06-D3(BJ)": 7.1}}, {"state": "the adsorbed complex", "is": "a minimum off the path, the lowest that was found with the gas whole, which may lie at another site", "energy_eV": -0.56, "lengths_Å": {"Si81–O84": 1.63, "O92–H79": 2.5, "H112–H74": 2.33}, "stiff_vibrations_per_cm": [1391, 1502, 2147, 2207, 2992, 3040], "bonded_neighbours_Å": {"H74": "Si50 1.49", "H79": "Si55 1.49", "Si81": "O100 1.62, O92 1.62, O84 1.63, O108 1.63", "O84": "C83 1.43, Si81 1.63", "O92": "C91 1.43, Si81 1.62", "H112": "C107 1.10"}, "loewdin_charges_e": {"H74": -0.06, "H79": -0.04, "Si81": 1.81, "O84": -0.61, "O92": -0.61, "H112": 0.15, "mean of all atoms": 0.04}, "gap_eV": {"r²SCAN+rVV10": 1.68, "HSE06-D3(BJ)": 2.12}, "dipole_e_Å": 0.12}, {"state": "the path's start", "is": "a minimum", "energy_eV": -0.42, "lengths_Å": {"H79–O84": 2.42, "Si81–Si55": 4.35, "Si55–H79": 1.49, "Si81–O84": 1.62}}, {"state": "the saddle", "is": "a saddle", "energy_eV": 1.48, "lengths_Å": {"H79–O84": 1.0, "Si81–Si55": 2.99, "Si55–H79": 2.21, "Si81–O84": 1.79}, "angles_deg": {"Si55–H79–O84": 133, "Si81–O84–H79": 106, "H79–Si55–Si81": 49, "O84–Si81–Si55": 72}, "imaginary_wavenumber_per_cm": 68, "stiff_vibrations_per_cm": [1398, 1475, 2136, 3053, 3082, 3141], "bonded_neighbours_Å": {"Si55": "Si47 2.37, Si42 2.41, Si54 2.42", "H79": "O84 1.00", "Si81": "O92 1.62, O100 1.63, O108 1.65, O84 1.79", "O84": "H79 1.00, C83 1.49, Si81 1.79"}, "loewdin_charges_e": {"Si55": -0.24, "H79": 0.38, "Si81": 1.68, "O84": -0.45, "mean of all atoms": 0.04}, "gap_eV": {"r²SCAN+rVV10": 1.68, "HSE06-D3(BJ)": 2.1}, "dipole_e_Å": 0.7}, {"state": "intermediate 1", "is": "a minimum", "energy_eV": 1.38, "lengths_Å": {"H79–O84": 0.97, "Si81–Si55": 2.57, "Si55–H79": 2.56, "Si81–O84": 1.92}}, {"state": "the path's end", "is": "a minimum", "energy_eV": 0.38, "lengths_Å": {"H79–O84": 0.96, "Si81–Si55": 2.35, "Si55–H79": 5.6, "Si81–O84": 6.22}, "stiff_vibrations_per_cm": [1349, 1415, 1505, 2176, 2970, 3063, 3753], "bonded_neighbours_Å": {"Si55": "Si81 2.35, Si47 2.36, Si42 2.36, Si54 2.41", "H79": "O84 0.96", "Si81": "O108 1.63, O100 1.64, O92 1.64, Si55 2.35", "O84": "H79 0.96, C83 1.43"}, "loewdin_charges_e": {"Si55": -0.07, "H79": 0.39, "Si81": 1.47, "O84": -0.53, "mean of all atoms": 0.04}, "gap_eV": {"r²SCAN+rVV10": 1.68, "HSE06-D3(BJ)": 2.11}, "dipole_e_Å": 0.53}, {"state": "the surface after the step", "is": "a minimum", "lengths_Å": {"Si81–Si55": 2.36}, "stiff_vibrations_per_cm": [2154], "bonded_neighbours_Å": {"Si55": "Si81 2.36, Si47 2.36, Si42 2.36, Si54 2.42", "Si81": "O108 1.63, O100 1.63, O92 1.64, Si55 2.36"}, "loewdin_charges_e": {"Si55": -0.08, "Si81": 1.47, "mean of all atoms": 0.04}, "gap_eV": {"r²SCAN+rVV10": 1.69, "HSE06-D3(BJ)": 2.12}, "band_edges_from_the_vacuum_eV": {"r²SCAN+rVV10": {"highest_filled": -4.8, "lowest_empty": -3.12}, "HSE06-D3(BJ)": {"highest_filled": -5.06, "lowest_empty": -2.95}}, "dipole_e_Å": 0.33}, {"state": "the leaving gas", "is": "a molecule of C₂H₆O", "lengths_Å": {"H79–O84": 0.96}, "stiff_vibrations_per_cm": [1437, 1519, 2967, 2995, 3827], "bonded_neighbours_Å": {"H79": "O84 0.96", "O84": "H79 0.96, C83 1.43"}, "loewdin_charges_e": {"H79": 0.42, "O84": -0.56, "mean of all atoms": 0.04}, "homo_lumo_gap_eV": {"r²SCAN+rVV10": 6.34, "HSE06-D3(BJ)": 6.96}}]}, "structures": {"about": "Positions in Å of the reacting groups and the atoms that hold them, with the vacuum along +z. The slab is periodic in its plane, so two bonded atoms may be printed a cell apart. The minima and saddles are r²SCAN+rVV10's.", "the path's start": "Si42 6.87 9.44 13.72; Si47 9.59 12.15 13.73; Si54 10.36 8.66 14.94; Si55 8.66 10.36 14.93; H79 8.26 10.74 16.32; Si81 8.28 11.40 19.14; C82 4.80 10.16 18.89; C83 5.84 10.95 18.12; O84 7.14 10.47 18.44; H85 4.92 10.32 19.96; H86 4.90 9.10 18.68; H87 3.79 10.48 18.60; H88 5.75 12.02 18.33; H89 5.70 10.82 17.04; C90 11.71 11.87 19.07; C91 10.84 10.82 18.41; O92 9.67 10.56 19.18; H93 12.62 12.02 18.49; H94 11.18 12.83 19.12; H95 11.98 11.56 20.08; H96 10.56 11.15 17.40; H97 11.37 9.88 18.32; C98 9.00 15.11 18.71; C99 7.95 14.04 18.50; O100 8.57 12.77 18.31; H101 9.58 14.91 19.61; H102 9.69 15.15 17.86; H103 8.53 16.09 18.81; H104 7.27 14.01 19.35; H105 7.36 14.26 17.61; C106 7.67 13.12 22.59; C107 8.56 12.41 21.60; O108 7.75 11.73 20.64; H109 7.01 12.40 23.09; H110 8.27 13.62 23.36; H111 7.05 13.86 22.09; H112 9.22 13.13 21.10; H113 9.20 11.68 22.10", "the saddle": "Si42 6.95 9.49 13.75; Si47 9.56 12.11 13.76; Si54 10.32 8.67 14.94; Si55 8.67 10.42 15.16; H79 6.83 10.19 16.37; Si81 8.02 11.31 17.94; C82 4.70 9.67 18.68; C83 5.17 10.62 17.62; O84 6.61 10.40 17.32; H85 5.25 9.84 19.61; H86 4.82 8.64 18.37; H87 3.64 9.85 18.86; H88 5.08 11.67 17.91; H89 4.67 10.47 16.66; C90 11.40 11.65 18.88; C91 10.68 10.63 18.03; O92 9.33 10.49 18.46; H93 12.45 11.72 18.57; H94 10.95 12.64 18.76; H95 11.37 11.37 19.94; H96 10.71 10.92 16.98; H97 11.14 9.64 18.12; C98 8.99 14.86 18.36; C99 7.82 14.04 17.88; O100 8.25 12.79 17.31; H101 9.52 14.36 19.18; H102 9.70 15.02 17.54; H103 8.65 15.83 18.71; H104 7.11 13.85 18.69; H105 7.29 14.57 17.09; C106 6.79 12.39 21.55; C107 7.83 11.90 20.57; O108 7.19 11.52 19.36; H109 6.05 11.60 21.74; H110 7.25 12.67 22.49; H111 6.26 13.26 21.15; H112 8.57 12.69 20.39; H113 8.37 11.04 20.97", "the path's end": "Si42 6.88 9.45 13.72; Si47 9.60 12.15 13.71; Si54 10.34 8.66 14.94; Si55 8.66 10.39 14.96; H79 3.60 8.57 16.53; Si81 8.08 11.29 17.05; C82 3.48 7.09 18.61; C83 2.39 7.82 17.86; O84 2.75 8.13 16.52; H85 4.38 7.70 18.68; H86 3.74 6.16 18.11; H87 3.16 6.87 19.63; H88 2.11 8.74 18.39; H89 1.49 7.20 17.79; C90 11.26 11.57 19.04; C91 10.49 10.62 18.15; O92 9.08 10.83 18.27; H93 12.33 11.32 19.00; H94 11.14 12.60 18.70; H95 10.92 11.50 20.07; H96 10.81 10.73 17.11; H97 10.69 9.58 18.44; C98 8.74 14.42 18.58; C99 7.61 13.85 17.75; O100 8.10 12.90 16.79; H101 9.18 13.66 19.22; H102 9.51 14.84 17.94; H103 8.35 15.22 19.22; H104 6.85 13.38 18.38; H105 7.12 14.65 17.18; C106 4.77 10.50 19.05; C107 6.18 10.12 18.67; O108 6.57 10.91 17.56; H109 4.09 10.34 18.21; H110 4.42 9.90 19.89; H111 4.72 11.55 19.33; H112 6.87 10.28 19.51; H113 6.24 9.06 18.39"}, "notes_on_the_results": {"doubts": ["In the saddle the molecule comes within 2.8 Å of its periodic image, so the values are those of a crowded layer."]}, "run_times": ["search for the step's paths with the learned potential PET-MAD and D3(BJ) (113 atoms): 5,877 s on 16 vCPUs (AMD EPYC).", "first guesses at the step's saddles with the learned potential PET-MAD and D3(BJ) (113 atoms): 471 s on 16 vCPUs (AMD EPYC).", "searches for saddles and their ends with a learned potential, and not DFT, 3 runs (113 atoms): 40 to 409 s each on one shared H100.", "turning groups about their bonds, with no energies: 3 s on 4 vCPUs (AMD EPYC).", "relaxations with a learned potential, and not DFT, 2 runs (104 to 113 atoms): 31 to 39 s each on one shared H100.", "checks of the proposed structures with the learned potential PET-MAD and D3(BJ), 2 runs (113 atoms): 56 to 102 s each on 8 vCPUs (AMD EPYC).", "r²SCAN+rVV10 relaxation in our DFT code, with the learned potential PET-MAD choosing the steps, 10 runs (80 to 113 atoms): 44 to 214 s each on 16 vCPUs (AMD EPYC, AMD EPYC 9755, Intel Xeon).", "r²SCAN+rVV10 single point in our DFT code, with a search for lower electronic states, 14 runs (80 to 113 atoms): 63 to 244 s each on 16 vCPUs (AMD EPYC, Intel Xeon).", "r²SCAN+rVV10 relaxation of a molecule in our DFT code, with the learned potential PET-MAD choosing the steps (33 atoms): 28 s on 16 vCPUs (AMD EPYC).", "r²SCAN+rVV10 single point of a molecule in our DFT code, with a search for lower electronic states (33 atoms): 28 s on 16 vCPUs (AMD EPYC).", "r²SCAN+rVV10 search for saddles and their ends in our DFT code, with the learned potential PET-MAD choosing the steps (113 atoms): 3,244 s on 16 vCPUs (Intel Xeon).", "search for the lowest product with the learned potential PET-MAD and D3(BJ) (113 atoms): 670 s on 16 vCPUs (AMD EPYC).", "r²SCAN+rVV10 relaxation of a molecule in our DFT code, with the learned potential PET-MAD choosing the steps, 2 runs (9 atoms): 38 to 64 s each on 8 vCPUs (AMD EPYC, Intel Xeon).", "r²SCAN+rVV10 single point of a molecule in our DFT code, with a search for lower electronic states, 2 runs (9 atoms): 26 to 63 s each on 8 vCPUs (AMD EPYC, Intel Xeon).", "rev-vdW-DF2 single point in our DFT code, with a search for lower electronic states, 2 runs (80 to 104 atoms): 48 to 54 s each on 16 vCPUs (AMD EPYC).", "RPBE single point in our DFT code, with a search for lower electronic states, 2 runs (80 to 104 atoms): 43 to 61 s each on 16 vCPUs (AMD EPYC).", "HSE06-D3(BJ) single point in our DFT code, with a search for lower electronic states (104 atoms): 501 s on 16 vCPUs (AMD EPYC).", "ωB97M-V single point in our DFT code, with a search for lower electronic states (104 atoms): 1,459 s on 16 vCPUs (AMD EPYC).", "rev-vdW-DF2 single point of a molecule in our DFT code, with a search for lower electronic states (33 atoms): 34 s on 16 vCPUs (AMD EPYC).", "RPBE single point of a molecule in our DFT code, with a search for lower electronic states (33 atoms): 18 s on 16 vCPUs (AMD EPYC).", "HSE06-D3(BJ) single point of a molecule in our DFT code, with a search for lower electronic states (33 atoms): 10 s on one H200.", "ωB97M-V single point of a molecule in our DFT code, with a search for lower electronic states (33 atoms): 16 s on one H200.", "rev-vdW-DF2 single point of a molecule in our DFT code, with a search for lower electronic states (9 atoms): 30 s on 8 vCPUs (Intel Xeon).", "RPBE single point of a molecule in our DFT code, with a search for lower electronic states (9 atoms): 25 s on 8 vCPUs (Intel Xeon).", "HSE06-D3(BJ) single point of a molecule in our DFT code, with a search for lower electronic states (9 atoms): 34 s on 8 vCPUs (Intel Xeon).", "ωB97M-V single point of a molecule in our DFT code, with a search for lower electronic states (9 atoms): 94 s on 8 vCPUs (Intel Xeon).", "HSE06-D3(BJ) single point in our DFT code, with a search for lower electronic states (80 atoms): 15 s on one H200.", "ωB97M-V single point in our DFT code, with a search for lower electronic states (80 atoms): 39 s on one H200.", "rev-vdW-DF2 single points on 4 structures in our DFT code, with a search for lower electronic states (113 atoms): 364 s on 16 vCPUs (Intel Xeon).", "RPBE single points on 4 structures in our DFT code, with a search for lower electronic states (113 atoms): 251 s on 16 vCPUs (Intel Xeon).", "HSE06-D3(BJ) single points on 4 structures in our DFT code, with a search for lower electronic states (113 atoms): 4,669 s on 16 vCPUs (Intel Xeon).", "ωB97M-V single points on 4 structures in our DFT code, with a search for lower electronic states (113 atoms): 6,454 s on 16 vCPUs (AMD EPYC).", "r²SCAN+rVV10 force constants by finite differences in our DFT code, 6 runs (33 to 113 atoms): 289 to 1,072 s each on 16 vCPUs (AMD EPYC, Intel Xeon).", "r²SCAN+rVV10 force constants by finite differences in our DFT code (9 atoms): 167 s on 8 vCPUs (Intel Xeon)."]}